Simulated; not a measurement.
{"formula": "YPtGe2", "space_group": "Immm", "property": "Bader charges", "method": {"name": "r²SCAN, with Bader's analysis of the density", "program": "our DFT code", "known_error": "In our tests on over 100 crystals, our DFT code's and VASP's mean charges of an element differed by 0.01 e in the median, and by about 0.3 e at most, in perchlorates, where our DFT code's match a calculation with all the electrons."}, "notes": ["Sites are numbered by element in the order of the structure's list, and are given only where an element's atoms differ by 0.05 e or more.", "A Bader charge is not an oxidation state: in a salt it's usually smaller, and in an alloy it also counts how the atoms share the space.", "Our own script averages the atoms' charges, and gives any maximum of the density on a bond between two like atoms of a non-metal or metalloid to those atoms.", "Electrons between the atoms, as in an electride, count as an atom's unless the density has a maximum there.", "The values leave out spin–orbit coupling."], "structure": {"cell": {"a": 4.323, "b": 8.699, "c": 16.436}, "sites": [["Y", "4g", 0, 0.2381, 0], ["Y", "4i", 0, 0, 0.2008], ["Pt", "8l", 0, 0.2474, 0.3518], ["Ge", "4i", 0, 0, 0.4275], ["Ge", "4j", 0.5, 0, 0.0739], ["Ge", "8l", 0, 0.3496, 0.2014]], "relaxed_in": "r²SCAN", "starting_structure": "a calculated one from the Materials Project"}, "values": {"mean_charges_e": {"Y": 1.75, "Pt": -1.39, "Ge": -0.18}, "charges_of_unlike_sites_e": {"Y1": 1.79, "Y2": 1.7, "Ge1": -0.15, "Ge2": -0.67, "Ge3": 0.06}, "mean_basin_volumes_Å3": {"Y": 15.6, "Pt": 23.5, "Ge": 19.1}}, "ground_state": {"method": "r²SCAN", "program": "our DFT code", "energy_above_hull_meV_per_atom": 0, "magnetic_order": "none"}, "run_times": {"this_property": ["Our DFT code, r²SCAN single point with Bader charges (16 atoms, 288 k-points): 21 s on 16 vCPUs (AMD EPYC)."]}}